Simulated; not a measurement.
{"material": "amorphous SiO₂/largely crystalline HfO₂ with an oxide layer of 50% Ba and 50% Y", "family": "dipole layers between amorphous silica and largely crystalline hafnia", "design": {"dopant": "Y", "codopant": "Ba", "share": 50}, "added_cations_1e14_per_cm2": {"Ba": 3.63, "Y": 3.63}, "method": "Learned potentials made this structure. NEP89 quenched the two films, and PET-MAD relaxed them, and then, with every mass set to 25 u, melted the middle of the stack at 5000 K, held it at 3200 K for 4.5 ps, cooled it to 1400 K in 9 ps and then to 100 K, and relaxed it. r²SCAN at 500 eV (PAW, Γ point, dipole correction) then relaxed it for up to 12 steps, towards 0.12 eV/Å. Atoms tagged 0 stayed where the potentials put them, and those tagged 2 moved as one body. The undoped stacks' and crystalline oxides' values were calculated beforehand in the DFT code, with the same PAW files. A threshold shift is the vacuum step of a blank, which is the same stack with a layer of HfO₂, less this stack's.", "check_against_measurements": "This method missed its check: for six elements, differences between mean shifts were 0.32 V off, where 0.25 was allowed and predicting no change gives 0.44. That supports a large change's direction, and not its size. The other quantities are unchecked. No measured shift was compared for Ba. Measured with Y alone, in other stacks: −0.14 V for 0.1 nm of its oxide, and −0.22 V for 0.7 nm (Zheng et al., IEEE Transactions on Electron Devices, 2022).", "limits": "There is no silicon channel, gate metal or fixed charge, and the layer was put at the interface by hand. The potentials have no explicit long-range electrostatics. PET-MAD's energies favour large dipoles more than r²SCAN's do, so it probably exaggerates differences between layers. The slab's free faces can set its gap. The melt's height is fixed by an assumed volume for each oxide, which the added thickness mostly repeats.", "note": "This is one small glass. Its step scatters from glass to glass by 0.6 to 1.2 V, depending on the layer, so only the mean of many is a prediction. A state's shares are as the DFT code divides it among the atoms, and another division would give other shares.", "zero_of_the_shifts": "The blank only adds HfO₂ to HfO₂, which should shift nothing, yet its vacuum step lies 0.26 ± 0.05 V from that of the stack with no layer, for an unknown cause. So the zero of these shifts is unsure by about that much, and those from the blank were mostly more negative than the measured ones.", "threshold_shift_of_all_cells_V": {"mean": -1.091, "standard_error": 0.063, "cells": 128, "mean_from_the_stack_with_no_layer": -0.827}, "r2SCAN": {"vacuum_step_hafnia_less_silica_eV": 0.451, "slab_gap_eV": 3.07, "highest_filled_state_shares": {"O": 0.94, "Si": 0.0, "Hf": 0.05, "Ba": 0.0, "Y": 0.01}, "lowest_empty_state_shares": {"O": 0.63, "Si": 0.35, "Hf": 0.0, "Ba": 0.02, "Y": 0.0}, "threshold_shift_V": -2.306, "largest_force_left_eV_per_angstrom": 0.098, "dopants": {"Ba": {"effective_coordination_number": 5.05, "oxygen_bond_angstrom": 2.687, "share_of_its_oxygens_on_Si": 0.5, "share_of_its_oxygens_on_Hf": 0.56}, "Y": {"effective_coordination_number": 5.66, "oxygen_bond_angstrom": 2.3, "share_of_its_oxygens_on_Si": 0.36, "share_of_its_oxygens_on_Hf": 0.73}}, "Si_O_Si_bridges": 41, "oxygens_on_one_Si": 13, "O_O_bonds": 0}, "structure_from_the_learned_potentials": {"cell_angstrom": [10.5, 10.5, 29.0], "elements": "O O O O O O O O O O Si O O Si O Si O Si Si Si O O Si O Si Si O O O O O O O O O Si Si Si Si O O O O Si Si Si Si O O O O O O Si O Si Si Si O Si Si O O O Si O O O O O O O Hf O O Hf O O O Hf Hf O Hf O Hf Hf Hf Hf O Hf O O Hf O O O Hf Hf Hf O O O O O O O O O O O O Hf Hf O Hf Hf O O O Hf O O Hf O O O O O Hf O O O O O O Hf O O Hf O O O O Hf O O Ba O Y Ba O Ba Y O O O Y O O O Y Ba", "tags": "000000101001100110010111001110000001011111110011010100101011101010111111111211222211112211212122112222211112221211221211111121212122122122112222111111111111111111", "positions_angstrom": [[5.554, 1.892, 6.019], [6.562, 4.452, 5.511], [10.26, 9.547, 7.457], [0.335, 1.472, 8.575], [4.855, 10.169, 7.384], [3.696, 0.195, 5.043], [8.434, 5.996, 15.224], [0.95, 10.071, 5.13], [10.195, 9.021, 16.183], [6.982, 8.707, 7.485], [5.445, 3.518, 6.313], [1.14, 0.541, 15.911], [6.671, 1.26, 10.263], [2.313, 3.588, 5.947], [0.058, 5.784, 7.722], [3.54, 7.374, 9.488], [0.561, 6.675, 13.762], [0.138, 5.9, 6.108], [1.889, 1.726, 8.179], [4.089, 6.712, 12.604], [4.656, 7.613, 8.289], [2.81, 8.812, 9.737], [0.061, 10.162, 15.048], [7.899, 3.236, 8.743], [2.177, 0.62, 5.503], [10.296, 10.442, 8.785], [8.522, 3.527, 15.133], [4.448, 0.548, 11.306], [6.52, 9.787, 12.271], [8.821, 9.131, 5.426], [3.919, 3.954, 5.856], [5.776, 3.847, 7.903], [0.394, 7.495, 5.758], [2.238, 0.575, 7.112], [6.264, 9.827, 5.243], [5.913, 0.013, 10.938], [7.304, 8.705, 5.871], [3.05, 1.328, 11.115], [0.966, 5.751, 9.034], [0.832, 9.326, 13.865], [8.838, 0.576, 9.32], [7.004, 5.116, 10.284], [3.956, 6.784, 10.922], [1.416, 7.923, 13.272], [7.601, 5.665, 5.953], [6.919, 4.729, 8.707], [6.032, 8.882, 13.629], [4.971, 9.561, 14.596], [7.612, 5.646, 7.576], [2.407, 6.383, 8.785], [9.173, 5.46, 5.507], [1.928, 0.166, 11.45], [2.057, 3.175, 7.494], [10.387, 9.056, 5.914], [0.262, 9.428, 9.897], [5.102, 0.3, 5.899], [7.362, 3.986, 11.561], [5.566, 8.991, 8.249], [8.505, 2.871, 11.113], [1.624, 9.274, 10.735], [8.053, 1.97, 9.765], [7.103, 7.134, 5.416], [3.777, 5.241, 13.118], [1.957, 2.213, 5.081], [7.701, 4.774, 14.439], [1.336, 4.87, 5.597], [5.821, 9.345, 9.794], [8.087, 4.881, 12.774], [2.933, 2.522, 12.153], [1.129, 8.061, 11.667], [2.8, 1.691, 9.519], [5.509, 7.457, 12.917], [6.572, 2.432, 19.378], [6.261, 1.725, 14.887], [8.794, 4.609, 19.207], [1.336, 7.243, 22.425], [10.178, 8.349, 18.775], [1.358, 7.158, 20.378], [8.335, 5.877, 23.9], [10.086, 4.578, 23.529], [4.838, 1.994, 22.428], [4.838, 5.874, 23.897], [10.132, 6.273, 19.551], [3.821, 2.197, 15.698], [1.956, 2.434, 16.529], [7.941, 1.505, 15.771], [6.584, 9.826, 23.527], [6.588, 4.581, 23.528], [1.811, 3.878, 15.23], [6.261, 9.434, 19.711], [6.584, 8.354, 22.135], [3.01, 7.728, 13.37], [1.335, 1.992, 22.429], [3.305, 5.896, 18.836], [1.334, 8.683, 23.95], [8.333, 0.624, 23.904], [3.072, 7.861, 19.554], [9.99, 9.783, 20.145], [10.083, 9.828, 23.528], [3.086, 3.103, 22.143], [10.086, 3.104, 22.141], [8.332, 8.683, 23.947], [4.839, 3.434, 23.954], [1.703, 9.709, 19.792], [8.099, 9.741, 20.298], [7.42, 2.761, 17.504], [5.774, 4.322, 19.386], [4.832, 0.624, 23.899], [10.086, 8.353, 22.138], [3.085, 8.355, 22.137], [2.512, 8.264, 17.667], [8.335, 7.242, 22.422], [2.846, 4.28, 19.865], [8.36, 6.974, 20.325], [4.834, 7.242, 22.423], [3.087, 4.578, 23.53], [10.285, 0.57, 18.662], [1.336, 5.873, 23.898], [4.227, 9.578, 19.922], [6.709, 6.134, 19.49], [0.948, 4.629, 19.804], [6.022, 3.335, 12.033], [1.116, 9.741, 17.706], [9.369, 0.607, 14.579], [8.336, 3.435, 23.954], [8.256, 2.074, 20.33], [10.083, 5.825, 21.942], [6.651, 8.103, 18.345], [8.336, 1.991, 22.429], [4.625, 2.132, 20.316], [1.335, 3.432, 23.957], [3.078, 0.576, 21.943], [2.864, 3.295, 18.157], [3.086, 5.827, 21.943], [10.081, 0.576, 21.944], [3.143, 0.789, 19.737], [4.835, 8.682, 23.951], [6.583, 0.576, 21.943], [8.792, 4.559, 17.101], [5.082, 7.255, 20.268], [1.332, 0.623, 23.902], [6.587, 5.826, 21.94], [6.588, 3.105, 22.14], [3.084, 9.829, 23.528], [0.44, 5.291, 10.391], [2.783, 0.6, 17.767], [4.935, 4.541, 16.898], [5.919, 0.628, 18.626], [10.173, 2.771, 19.424], [1.593, 6.237, 16.201], [7.412, 8.44, 14.358], [8.757, 7.476, 12.493], [4.661, 3.176, 13.653], [6.123, 4.63, 14.626], [10.422, 3.18, 17.272], [10.023, 6.112, 17.513], [8.048, 8.077, 16.533], [7.326, 10.274, 16.493], [1.614, 2.065, 20.34], [7.143, 5.799, 17.514], [5.043, 0.399, 16.261], [0.922, 4.085, 12.839]]}, "structure_after_r2SCAN": {"cell_angstrom": [10.5, 10.5, 29.0], "elements": "O O O O O O O O O O Si O O Si O Si O Si Si Si O O Si O Si Si O O O O O O O O O Si Si Si Si O O O O Si Si Si Si O O O O O O Si O Si Si Si O Si Si O O O Si O O O O O O O Hf O O Hf O O O Hf Hf O Hf O Hf Hf Hf Hf O Hf O O Hf O O O Hf Hf Hf O O O O O O O O O O O O Hf Hf O Hf Hf O O O Hf O O Hf O O O O O Hf O O O O O O Hf O O Hf O O O O Hf O O Ba O Y Ba O Ba Y O O O Y O O O Y Ba", "tags": "000000101001100110010111001110000001011111110011010100101011101010111111111211222211112211212122112222211112221211221211111121212122122122112222111111111111111111", "positions_angstrom": [[5.554, 1.892, 6.019], [6.562, 4.452, 5.511], [10.26, 9.547, 7.457], [0.335, 1.472, 8.575], [4.855, 10.169, 7.384], [3.696, 0.195, 5.043], [8.559, 6.092, 14.941], [0.95, 10.071, 5.13], [10.349, 9.22, 15.926], [6.982, 8.707, 7.485], [5.445, 3.518, 6.313], [1.34, 0.686, 15.572], [6.627, 1.289, 10.108], [2.313, 3.588, 5.947], [0.058, 5.784, 7.722], [3.526, 7.4, 9.458], [0.704, 6.689, 13.697], [0.138, 5.9, 6.108], [1.889, 1.726, 8.179], [4.22, 6.822, 12.547], [4.656, 7.613, 8.289], [2.783, 8.846, 9.594], [0.216, 10.312, 14.76], [7.915, 3.253, 8.686], [2.177, 0.62, 5.503], [10.296, 10.442, 8.785], [8.758, 3.631, 14.868], [4.46, 0.575, 11.281], [6.606, 9.902, 12.195], [8.821, 9.131, 5.426], [3.919, 3.954, 5.856], [5.776, 3.847, 7.903], [0.394, 7.495, 5.758], [2.238, 0.575, 7.112], [6.264, 9.827, 5.243], [5.924, 0.068, 10.883], [7.304, 8.705, 5.871], [3.059, 1.341, 11.084], [0.961, 5.725, 9.043], [0.89, 9.368, 13.596], [8.822, 0.571, 9.26], [7.014, 5.144, 10.245], [4.022, 6.891, 10.882], [1.53, 7.929, 13.156], [7.601, 5.665, 5.953], [6.919, 4.729, 8.707], [6.173, 8.976, 13.545], [5.1, 9.602, 14.526], [7.612, 5.646, 7.576], [2.404, 6.356, 8.813], [9.173, 5.46, 5.507], [1.952, 0.159, 11.375], [2.057, 3.175, 7.494], [10.387, 9.056, 5.914], [0.23, 9.435, 9.914], [5.102, 0.3, 5.899], [7.378, 3.983, 11.468], [5.566, 8.991, 8.249], [8.505, 2.836, 11.039], [1.645, 9.268, 10.663], [8.042, 1.969, 9.692], [7.103, 7.134, 5.416], [3.946, 5.356, 13.058], [1.957, 2.213, 5.081], [7.836, 4.832, 14.228], [1.336, 4.87, 5.597], [5.816, 9.359, 9.781], [8.183, 4.907, 12.58], [2.904, 2.549, 12.092], [1.274, 7.972, 11.535], [2.825, 1.699, 9.485], [5.649, 7.555, 12.829], [6.74, 2.641, 19.102], [6.446, 1.787, 14.68], [8.999, 4.815, 18.905], [1.485, 7.478, 22.114], [10.285, 8.571, 18.483], [1.499, 7.391, 20.068], [8.484, 6.112, 23.59], [10.235, 4.813, 23.219], [4.987, 2.229, 22.117], [4.987, 6.11, 23.586], [10.292, 6.488, 19.262], [4.07, 2.328, 15.558], [2.168, 2.552, 16.292], [8.124, 1.638, 15.541], [6.733, 10.062, 23.216], [6.737, 4.816, 23.217], [2.11, 3.913, 14.898], [6.423, 9.641, 19.495], [6.733, 8.589, 21.824], [3.13, 7.831, 13.3], [1.484, 2.227, 22.118], [3.474, 6.096, 18.584], [1.483, 8.918, 23.639], [8.482, 0.86, 23.594], [3.225, 8.067, 19.278], [10.141, 10.017, 19.847], [10.232, 10.064, 23.217], [3.236, 3.339, 21.833], [10.235, 3.339, 21.831], [8.482, 8.919, 23.636], [4.988, 3.669, 23.644], [1.848, 9.919, 19.493], [8.263, 9.952, 20.067], [7.616, 2.962, 17.242], [5.97, 4.533, 19.111], [4.981, 0.86, 23.589], [10.235, 8.589, 21.827], [3.234, 8.59, 21.827], [2.649, 8.443, 17.391], [8.484, 7.477, 22.112], [3.008, 4.456, 19.609], [8.512, 7.183, 20.022], [4.984, 7.478, 22.112], [3.236, 4.813, 23.219], [10.452, 0.788, 18.346], [1.485, 6.108, 23.588], [4.379, 9.794, 19.636], [6.847, 6.363, 19.233], [1.122, 4.858, 19.507], [6.035, 3.34, 11.914], [1.268, 9.919, 17.406], [9.555, 0.789, 14.277], [8.485, 3.67, 23.644], [8.429, 2.299, 20.026], [10.232, 6.06, 21.632], [6.796, 8.326, 18.114], [8.485, 2.227, 22.119], [4.75, 2.38, 20.004], [1.484, 3.667, 23.647], [3.227, 0.811, 21.633], [3.022, 3.528, 17.864], [3.235, 6.062, 21.633], [10.23, 0.811, 21.634], [3.292, 0.987, 19.459], [4.984, 8.918, 23.64], [6.732, 0.812, 21.633], [8.97, 4.761, 16.83], [5.231, 7.479, 19.987], [1.482, 0.859, 23.591], [6.736, 6.062, 21.629], [6.737, 3.34, 21.83], [3.233, 10.065, 23.217], [0.401, 5.224, 10.37], [2.938, 0.783, 17.486], [5.114, 4.758, 16.669], [6.101, 0.828, 18.388], [10.346, 2.986, 19.122], [1.881, 6.234, 16.083], [7.578, 8.575, 14.236], [8.887, 7.495, 12.447], [4.641, 3.282, 13.543], [6.279, 4.651, 14.45], [10.663, 3.431, 16.97], [10.178, 6.346, 17.201], [8.274, 8.23, 16.4], [7.574, 10.433, 16.325], [1.784, 2.309, 20.031], [7.33, 6.031, 17.261], [5.26, 0.528, 16.107], [0.758, 4.002, 12.809]]}, "run_times": ["melt and quench of 2 cells with the learned potential PET-MAD, 64 runs (162 atoms): 2,029 to 4,530 s each on 4 vCPUs (AMD EPYC, Intel Xeon).", "r²SCAN relaxation, 128 runs (162 atoms): 105 to 1,453 s each on 16 vCPUs (AMD EPYC, Intel Xeon).", "HSE06 single point, 4 runs (162 atoms): 361 to 460 s each on 16 vCPUs (AMD EPYC)."]}